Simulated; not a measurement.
{"formula": "LaV2Al20", "space_group": "Fd-3m", "property": "sound speeds, the Debye temperature, and rough estimates of the thermal conductivity", "method": {"name": "Christoffel's equation for sound, starting from the crystal as relaxed in revTPSS", "program": "VASP 6.6.1", "run_in": "revTPSS", "by_quantity": ["Debye temperature, longitudinal speed of sound, transverse speed of sound: revTPSS, from the elastic constants"], "in_general": "The elastic constants, from strained cells in the ground state's own method, give the speeds and the Debye temperature. Cahill's model gives the conductivity of a glass, and Slack's formula a rough one for the crystal, with no scattering calculated and the anharmonicity guessed from Poisson's ratio. In our test on 51 measured crystals, with r²SCAN's elastic constants, Slack's was typically off by a factor of 2.6, either way. The ground state's own program gives the stresses. Our own scripts fit the elastic constants to them, and apply the published formulas."}, "structure": {"origin_choice": 2, "cell": {"a": 14.484}, "sites": [["La", "8a", 0.125, 0.125, 0.125], ["V", "16d", 0.5, 0.5, 0.5], ["Al", "16c", 0, 0, 0], ["Al", "48f", 0.4874, 0.125, 0.125], ["Al", "96g", 0.0585, 0.0585, 0.3265]], "relaxed_in": "revTPSS", "starting_structure": "a measured one from the Crystallography Open Database"}, "values": {"longitudinal_sound_speed_of_a_polycrystal_in_km/s": 7.37, "shear_sound_speed_of_a_polycrystal_in_km/s": 4.41, "Debye_mean_of_the_sound_speeds_in_km/s": 4.87, "highest_sound_speed_in_any_direction_in_km/s": 7.49, "lowest_sound_speed_in_any_direction_in_km/s": 4.2, "acoustic_impedance_of_a_polycrystal_in_MRayl": 25.2, "Debye_temperature_from_the_elastic_constants_in_K": 570, "least_lattice_thermal_conductivity_at_300_K_by_Cahill's_model_in_W/(m_K)": 1.13, "lattice_thermal_conductivity_at_300_K_by_Slack's_formula_in_W/(m_K)": null}, "notes_on_the_results": {"notes": ["Sound, from the elastic constants by VASP's revTPSS: in a polycrystal 7.37 km/s lengthwise and 4.41 in shear, from a bulk modulus of 97.2 GPa, a shear modulus of 66.3 GPa and a density of 3.41 g/cm³. Its acoustic impedance is 25.2 MRayl.", "The three waves' speeds in km/s are 7.21, 4.55 and 4.55 along a. Over all directions they range from 4.20 to 7.49.", "Debye temperature: 570 K, from a mean speed of 4.87 km/s, which is over the single crystal's directions and weights the slowest waves most.", "Cahill's model gives 1.13 W/(m K) at 300 K for the conductivity that its lattice would have as a glass, which is roughly the least that it could have.", "In revTPSS it is a metal, whose electrons carry and scatter heat, so Slack's estimate is left out."]}, "run_times": {"this_calculation": ["The learned potential PET-OMat, finite-difference Hessian to precondition DFT's relaxation, 2 runs (46 atoms): 17 s each on 4 vCPUs (AMD EPYC).", "VASP, revTPSS relaxation in a fixed cell for the elastic constants, 2 runs (46 atoms, 6×6×6 k-mesh, 3 steps): 56 to 59 min each on 32 vCPUs (AMD EPYC).", "Together these used 61 vCPU-hours."]}}